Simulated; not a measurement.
{"fragment": "NH2NH", "formula": "H3N2", "covered_by": "(CH3)3CN*, 3 in the cell, or 1.7 a nm²", "face": "Mo(110)", "about": "Part of a network of reactions for the thermal atomic layer deposition of Mo on itself. The slab was cut from the crystal at rev-vdW-DF2's lattice (a = 3.149 Å), and is 6.7 Å thick, with its lowest 50% of atoms held. In rev-vdW-DF2's tests of this slab with Cl, CO and an adatom, a finer k-mesh than the energies' moved an energy of adsorption by up to 0.03 eV (1.5%), a wider cell (where the site was the same) by 0.02 eV (0.8%), and more held layers by 0.02 eV (0.9%), where the percentages are of those energies' mean size. ", "method": "Plane-wave PAW DFT in our DFT code. rev-vdW-DF2 made the structures and vibrations, from starts that learned potentials proposed, and r²SCAN+rVV10, optB88-vdW and RPBE are single points on those structures. optB88-vdW is close kin to rev-vdW-DF2, so their agreement shows little. RPBE has no dispersion, so it binds large fragments too weakly, to the slab and to each other. A star marks what is adsorbed. Energies are electronic, with no zero-point energy unless they say so. PET-MAD ran with D3 dispersion. The slab is Mo100, with its lowest 50 atoms held, in a cell of 1.75 nm² by 25 Å, with a dipole correction. Its k-mesh is 2×2 shifted for structures and 3×3 for energies, which are extrapolated from a Gaussian smearing of 0.2 eV. Each energy had a search for lower electronic states. rev-vdW-DF2's also tested for a magnet, and the other methods have spin only where it found one. In a bond or a structure the slab's atoms are marked (s) and the layer's (l), and z is from the slab's highest atom under the layer alone. Atoms count as bonded within 1.22 times the sum of their covalent radii plus 0.1 Å, and hollows of different stacking aren't told apart. Wavenumbers are with the slab held still, so by the reduced mass the stretch of a bond to one of its atoms is too low, by up to about half where that atom is much the lighter. The layer is held still too, so the stretch of a heavy atom's bond to one of its light atoms can be several times too low. The layer's copies are spectators, and whatever the equation names is added to them. Every structure has that same count, which stay whole on the slab but are arranged anew, and its energy is taken against the layer alone, as its own search arranged it, which needn't be the lowest way. What is added can squeeze the spectators into the rest of a small cell, which can cost more than on a wide face at this coverage. Only a metal atom that is added, bare or in a complex, may bond to spectators, and not if one of its ligands is their like. Any other bond to one counts as another species, and so as another step. Whether such a layer would form, or last at a process's temperature, isn't tested here.", "the_layer_alone_in_rev-vdW-DF2": {"copies_by_their_bonds": {"N to 3 Mo": 3}}, "known_errors": ["Against 9 binding energies of H, O and small molecules on Ru, Rh and Ir, derived from measurements, the mean absolute error was 0.33 eV (29% of the mean size) in rev-vdW-DF2, 0.49 (43%) in r²SCAN+rVV10, 0.33 (29%) in optB88-vdW and 0.29 (25%) in RPBE. In rev-vdW-DF2, all of them were too strong. RPBE's error is mostly that of NH₃ and two alkanes, which it binds too weakly or not at all. In rev-vdW-DF2, 7 differences between them of over 0.2 eV (0.61 on average) were 25% off, and 100% had the right sign. So rev-vdW-DF2 missed our pass mark (0.2 eV and 25%, with differences under 50% off and 85% right in sign). Trends between faces are barely tested. No measured case had a halogen, a precursor or a large ligand, or was on Mo or a compound.", "That check is of clean faces. Among spectators only two values were checked, water's binding among O on Ru and CO's barrier to burning among O on Rh (with 0.44 of a layer, against the measured 0.5), and the mean absolute error was 0.18 eV (20% of the mean size) in rev-vdW-DF2, 0.33 (37%) in r²SCAN+rVV10, 0.18 (21%) in optB88-vdW and 0.27 (30%) in RPBE. These are too few for a pass.", "A lower arrangement may exist. A fragment that is no step's reactant has seldom had such a start.", "Of 161 random states and tops on covered faces, a search twice as long from another seed found one lower by over 0.1 eV for 29 (18%), by 1.12 eV at most, and only a higher one for 25. It found one for 1 of the 2 that had none.", "In 14 random cases with no spin in the narrower cells, VASP's r²SCAN+rVV10 gave the saddles' heights over their two ends within 0.008 eV of this program's on average (1.0% of their mean size), and 0.04 eV at worst."], "search": "The learned potential PET-MAD relaxed 73 starts, and then 32 changes to the lowest. Another learned potential relaxed the lowest again. DFT relaxed 4 of the proposed structures.", "reaction": "2 NH3(g) → NH2NH* + 1.5 H2(g)", "its_energy_eV": {"covered": {"rev-vdW-DF2": -0.33, "r²SCAN+rVV10": -0.28, "optB88-vdW": -0.36, "RPBE": 0.65, "range": "1.01 eV, 249% of their mean size (0.08 eV without RPBE)", "signs": "differ, but only by RPBE's"}, "clean": {"rev-vdW-DF2": -0.38, "r²SCAN+rVV10": -0.35, "optB88-vdW": -0.4, "RPBE": 0.56}}, "rise_from_the_clean_face_eV": {"rev-vdW-DF2": 0.05, "r²SCAN+rVV10": 0.07, "optB88-vdW": 0.04, "RPBE": 0.09, "range": "0.05 eV, of values near zero (0.03 eV without RPBE)", "signs": "agree"}, "in_rev-vdW-DF2": {"bonded": "N to 2 Mo; N to 1 Mo", "bonded_on_the_clean_face": "N to 2 Mo; N to 1 Mo", "bonds_to_the_slab_Å": {"N1–Mo(s)": [2.15, 2.21], "N3–Mo(s)": [2.27]}, "own_bonds_Å": {"N1–H2": 1.03, "N1–N3": 1.46, "N3–H4": 1.03, "N3–H5": 1.03}, "bader_charge_e": -0.51, "bader_charges_e": {"N1": -0.85, "H2": 0.35, "N3": -0.74, "H4": 0.36, "H5": 0.36}, "work_function_eV": {"the_layer_alone": 3.92, "with_it": 3.59}, "wavenumbers_cm-1": "172 209 349 369 462 560 669 857 1043 1188 1291 1540 3248 3301 3338", "to_the_nearest_spectators_Å": ["H4–H(l) 2.42", "H4–H(l) 2.91", "H5–H(l) 4.49"], "structure_Å": "N1 0.00 0.00 1.67; H2 -0.04 0.63 2.48; N3 -0.16 -1.39 2.09; H4 0.65 -1.71 2.63; H5 -1.01 -1.49 2.67; Mo(s) -1.29 0.40 0.00; Mo(s) 1.44 0.28 0.02; Mo(s) -0.33 -2.27 0.00; H(l) 2.08 -3.64 2.98; H(l) 3.48 -1.13 3.00; H(l) -4.38 -4.45 2.90"}, "notes": ["Some of the clean face's values are from a cell of another width."], "run_times": ["a search for a fragment's layers with the learned potential PET-MAD (226 atoms): 4,236 s on 16 vCPUs (AMD EPYC).", "anneals by molecular dynamics, and relaxations with a learned potential, and not DFT (142 atoms): 165 s on one shared H100.", "relaxations with a learned potential, and not DFT, 2 runs (142 to 147 atoms): 2 s each on one shared H100.", "rev-vdW-DF2 relaxation of a slab in our DFT code, 8 runs (142 to 147 atoms): 271 to 1,387 s each on 16 vCPUs (AMD EPYC, Intel Xeon).", "rev-vdW-DF2 single point on a slab in our DFT code, with a search for lower electronic states, 3 runs (142 to 147 atoms): 83 to 1,283 s each on 16 vCPUs (AMD EPYC, Intel Xeon).", "a search for a fragment's poses with the learned potential PET-MAD (105 atoms): 200 s on 16 vCPUs (Intel Xeon).", "a search for a fragment's poses among spectators with the learned potential PET-MAD (147 atoms): 475 s on 16 vCPUs (AMD EPYC).", "r²SCAN+rVV10 single point on a slab in our DFT code, with a search for lower electronic states, 2 runs (142 to 147 atoms): 296 to 403 s each on 16 vCPUs (AMD EPYC, Intel Xeon).", "optB88-vdW single point on a slab in our DFT code, with a search for lower electronic states, 2 runs (142 to 147 atoms): 107 to 108 s each on 16 vCPUs (AMD EPYC).", "RPBE single point on a slab in our DFT code, with a search for lower electronic states, 2 runs (142 to 147 atoms): 97 to 111 s each on 16 vCPUs (AMD EPYC).", "rev-vdW-DF2 force constants of an adsorbate by finite differences in our DFT code (147 atoms): 4,202 s on 16 vCPUs (Intel Xeon)."]}